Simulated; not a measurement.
{"formula": "C8H12Br2N5ORe", "space_group": "P-1", "property": "electric field gradients and quadrupole couplings", "method": {"name": "r²SCAN+rVV10", "program": "dft", "known_error": "In our tests on 74 crystals, 83 quadrupole couplings of various elements lay typically 10% from the measured ones, and within 25% four times in five, though small ones can be far off."}, "notes": ["The gradients are for atoms at rest. Vzz is the tensor's principal value of largest size. A coupling is the size of eQVzz/h, for the isotope's tabulated quadrupole moment Q (Stone, IAEA, INDC(NDS)-0833, 2021). A site's number counts its element's sites in the structure's order. The gradients are calculated with harder PAW data than usual, which can change the gradients at elements other than Re by about a tenth.", "Spin–orbit coupling is left out, which can move the gradients at and beside Re. In our tests it moved some heavy elements' by next to nothing, and Bi's in Bi₂Se₃ by over half.", "Our tests had no ²H, and no ¹⁴N in a molecule. Where water or a CH₃, NH₃ or NH₄ group turns, a measured coupling is an average, and can be far smaller.", "The remaining notes are on the crystal's structure and ground state.", "In a crystal of molecules, the gap in r²SCAN+rVV10 was typically 35 to 45% narrower than by G₀W₀ in our tests."], "caution": "Some of these results are doubtful; see the notes after them.", "values": {"sites": {"Re": {"Vzz_1e21_V_per_m2": -15.7, "asymmetry": 0.47, "Vzz_axis": "at 90° to its shortest bond (to N)", "isotope": "187Re", "quadrupole_coupling_size_MHz": 736, "highest_NQR_line_MHz": 212}, "C1": {"Vzz_1e21_V_per_m2": 2.41, "asymmetry": 0.02}, "C2": {"Vzz_1e21_V_per_m2": -5.12, "asymmetry": 0.29}, "C3": {"Vzz_1e21_V_per_m2": -5.13, "asymmetry": 0.26}, "C4": {"Vzz_1e21_V_per_m2": 2.48, "asymmetry": 0.06}, "C5": {"Vzz_1e21_V_per_m2": 2.14, "asymmetry": 0.03}, "C6": {"Vzz_1e21_V_per_m2": 2.38, "asymmetry": 0.1}, "C7": {"Vzz_1e21_V_per_m2": -5.7, "asymmetry": 0.0}, "C8": {"Vzz_1e21_V_per_m2": -5.24, "asymmetry": 0.26}, "O": {"Vzz_1e21_V_per_m2": 13.5, "asymmetry": 0.05, "isotope": "17O", "quadrupole_coupling_size_MHz": 8.34, "highest_NQR_line_MHz": 2.5}, "N1": {"Vzz_1e21_V_per_m2": -3.88, "asymmetry": 0.04, "isotope": "14N", "quadrupole_coupling_size_MHz": 1.92, "highest_NQR_line_MHz": 1.45}, "N2": {"Vzz_1e21_V_per_m2": -3.61, "asymmetry": 0.03, "isotope": "14N", "quadrupole_coupling_size_MHz": 1.79, "highest_NQR_line_MHz": 1.35}, "N3": {"Vzz_1e21_V_per_m2": 0.59, "asymmetry": 0.84, "isotope": "14N", "quadrupole_coupling_size_MHz": 0.289, "highest_NQR_line_MHz": 0.278}, "N4": {"Vzz_1e21_V_per_m2": -3.86, "asymmetry": 0.12, "isotope": "14N", "quadrupole_coupling_size_MHz": 1.91, "highest_NQR_line_MHz": 1.49}, "N5": {"Vzz_1e21_V_per_m2": -7.74, "asymmetry": 0.04, "isotope": "14N", "quadrupole_coupling_size_MHz": 3.82, "highest_NQR_line_MHz": 2.91}, "H1": {"Vzz_1e21_V_per_m2": 2.54, "asymmetry": 0.06, "isotope": "2H", "quadrupole_coupling_size_MHz": 0.176, "highest_NQR_line_MHz": 0.134}, "H2": {"Vzz_1e21_V_per_m2": 2.66, "asymmetry": 0.05, "isotope": "2H", "quadrupole_coupling_size_MHz": 0.184, "highest_NQR_line_MHz": 0.14}, "H3": {"Vzz_1e21_V_per_m2": 2.63, "asymmetry": 0.04, "isotope": "2H", "quadrupole_coupling_size_MHz": 0.182, "highest_NQR_line_MHz": 0.138}, "H4": {"Vzz_1e21_V_per_m2": 2.6, "asymmetry": 0.05, "isotope": "2H", "quadrupole_coupling_size_MHz": 0.179, "highest_NQR_line_MHz": 0.137}, "H5": {"Vzz_1e21_V_per_m2": 2.57, "asymmetry": 0.04, "isotope": "2H", "quadrupole_coupling_size_MHz": 0.178, "highest_NQR_line_MHz": 0.135}, "H6": {"Vzz_1e21_V_per_m2": 2.59, "asymmetry": 0.03, "isotope": "2H", "quadrupole_coupling_size_MHz": 0.179, "highest_NQR_line_MHz": 0.136}, "H7": {"Vzz_1e21_V_per_m2": 2.58, "asymmetry": 0.03, "isotope": "2H", "quadrupole_coupling_size_MHz": 0.179, "highest_NQR_line_MHz": 0.135}, "H8": {"Vzz_1e21_V_per_m2": 2.66, "asymmetry": 0.03, "isotope": "2H", "quadrupole_coupling_size_MHz": 0.184, "highest_NQR_line_MHz": 0.139}, "H9": {"Vzz_1e21_V_per_m2": 2.59, "asymmetry": 0.05, "isotope": "2H", "quadrupole_coupling_size_MHz": 0.179, "highest_NQR_line_MHz": 0.137}, "H10": {"Vzz_1e21_V_per_m2": 2.68, "asymmetry": 0.05, "isotope": "2H", "quadrupole_coupling_size_MHz": 0.185, "highest_NQR_line_MHz": 0.141}, "H11": {"Vzz_1e21_V_per_m2": 2.72, "asymmetry": 0.05, "isotope": "2H", "quadrupole_coupling_size_MHz": 0.188, "highest_NQR_line_MHz": 0.143}, "H12": {"Vzz_1e21_V_per_m2": 2.53, "asymmetry": 0.05, "isotope": "2H", "quadrupole_coupling_size_MHz": 0.175, "highest_NQR_line_MHz": 0.133}, "Br1": {"Vzz_1e21_V_per_m2": 24.9, "asymmetry": 0.03, "isotope": "79Br", "quadrupole_coupling_size_MHz": 186, "highest_NQR_line_MHz": 93.0}, "Br2": {"Vzz_1e21_V_per_m2": 34.2, "asymmetry": 0.06, "isotope": "79Br", "quadrupole_coupling_size_MHz": 256, "highest_NQR_line_MHz": 128}}}, "structure": {"cell": {"a": 8.032, "b": 9.127, "c": 9.613, "alpha": 91.47, "beta": 83.94, "gamma": 88.73}, "sites": [["Re", "2i", 0.178, 0.1661, 0.3449], ["C", "2i", 0.0231, 0.6984, 0.229], ["C", "2i", 0.0739, 0.846, 0.2535], ["C", "2i", 0.2042, 0.7769, 0.5387], ["C", "2i", 0.312, 0.9524, 0.906], ["C", "2i", 0.3485, 0.5148, 0.8217], ["C", "2i", 0.3775, 0.7714, 0.484], ["C", "2i", 0.4527, 0.3934, 0.8577], ["C", "2i", 0.4654, 0.9105, 0.8225], ["O", "2i", 0.2751, 0.0934, 0.6205], ["N", "2i", 0.0648, 0.7914, 0.5806], ["N", "2i", 0.1112, 0.964, 0.2801], ["N", "2i", 0.2341, 0.114, 0.5074], ["N", "2i", 0.4096, 0.1226, 0.2422], ["N", "2i", 0.4639, 0.7041, 0.115], ["H", "2i", 0.0188, 0.3502, 0.6707], ["H", "2i", 0.0795, 0.2996, 0.8369], ["H", "2i", 0.1274, 0.6316, 0.1776], ["H", "2i", 0.2039, 0.9157, 0.8555], ["H", "2i", 0.3068, 0.4935, 0.7184], ["H", "2i", 0.3038, 0.0714, 0.9223], ["H", "2i", 0.3113, 0.9, 1.0069], ["H", "2i", 0.2397, 0.5296, 0.8994], ["H", "2i", 0.388, 0.7556, 0.3703], ["H", "2i", 0.4219, 0.614, 0.8186], ["H", "2i", 0.4344, 0.8745, 0.5099], ["H", "2i", 0.4457, 0.6814, 0.5275], ["Br", "2i", 0.0928, 0.2668, 0.1131], ["Br", "2i", 0.2562, 0.4295, 0.4108]], "relaxed_in": "r²SCAN+rVV10", "starting_structure": "a measured one from the Crystallography Open Database"}, "ground_state": {"method": "r²SCAN+rVV10", "program": "dft", "energy_above_hull_meV_per_atom": 292, "magnetic_order": "none"}, "notes_on_the_results": {"notes": ["By Löwdin's projections, Re's d orbitals hold 5.56 electrons, and dxy + dx²−y² − (dxz + dyz)/2 − dz² is −0.16, with z along the axis of Vzz. These counts move charge from anions to cations, so they compare only between sites with like neighbours, and to about 0.03 electron. A positive imbalance makes Vzz more positive, but uneven p orbitals, which aren't counted, often outweigh it.", "Where the asymmetry is near 1, Vzz's sign and axis say little.", "The remaining notes are on the crystal's structure and ground state.", "The crystal's relaxation moved far from the starting structure.", "Its volume ends 8% smaller than in the measured structure from which it began. The calculation leaves out thermal and zero-point expansion."]}, "run_times": {"this_property": ["r²SCAN+rVV10 single point with electric field gradients (58 atoms, 60 k-points, 800 eV cutoff): 87 s on 16 vCPUs (AMD EPYC).", "r²SCAN+rVV10 single point (58 atoms, 60 k-points): 36 s on 16 vCPUs (AMD EPYC).", "Together these used 33 vCPU-minutes."]}}